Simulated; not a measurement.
{"formula": "K2SrCu(NO2)6", "space_group": "Fmmm", "property": "surface energy and band edges", "of": {"face": "(0 1 0)", "terminations": ["N, with K2O4 at 0.57 Å beneath it as cut", "2 O, with SrCuN4O4 at 1.06 Å beneath it as cut"]}, "method": {"name": "r²SCAN on a slab, with HSE06 for the band edges that are marked so", "program": "dft", "known_error": "Magnets with a gap are untested, and on ten faces of other crystals ionisation energies were on average 0.8 eV too low in r²SCAN and 0.4 eV off in HSE06, and up to 1.7 and 1.1 too low."}, "notes": ["The slab was started in the crystal's magnetic order, and no other was tried at the face.", "The band edges are the crystal's own, and leave out the face's states in the gap, which either side may hold.", "The moments are sizes, for each element's outermost atoms, however deep those lie. Each is within a sphere whose radius is about 0.4 of its atom's shortest bond, so a change in that bond at the face changes the value by that alone.", "The cut breaks 14.2 K–O (3.02 to 3.09 Å), 3.5 Sr–O (2.74 Å) and 1.8 Cu–N (2.03 Å) bonds per nm², for the two new faces together.", "The slab's two sides differ, so its energy and stress are their means, and any pair of numbers is in the order of the terminations.", "The slab's atoms weren't shaken in DFT, so any distortion that orders the orbitals at the face may have been missed. In our tests with a U on six faces whose ions have a choice of orbitals, shaking lowered two surface energies, by 12 and 23%.", "The slab is bare and stoichiometric. A learned potential (PET-OMat) chose its cut and starting positions, from which r²SCAN relaxed it, with its middle held. A reconstruction may have been missed.", "The remaining notes are on the crystal's structure and ground state.", "r²SCAN can choose the wrong magnetic order, or give one to a crystal that really has none."], "caution": "The crystal's structure or ground state is in some doubt; see the notes after the results.", "structure": {"cell": {"a": 10.367, "b": 10.401, "c": 10.905}, "sites": [["K", "8f", 0.25, 0.25, 0.25], ["Sr", "4a", 0, 0, 0], ["Cu", "4b", 0, 0, 0.5], ["N", "8g", 0.3042, 0, 0], ["N", "8h", 0, 0.3044, 0], ["N", "8i", 0, 0, 0.2876], ["O", "16m", 0, 0.1022, 0.2268], ["O", "16n", 0.2424, 0, 0.0977], ["O", "16o", 0.1028, 0.2428, 0]], "relaxed_in": "r²SCAN", "starting_structure": "a measured one from the Crystallography Open Database", "slab": {"atoms": 88, "thickness_A": 20.8, "surface_cell": {"a": 7.52, "b": 7.52, "gamma": 87.1}}}, "values": {"mean_surface_energy_J_per_m2": 0.28, "ionisation_energy_eV": [4.97, 5.41], "electron_affinity_eV": [4.17, 4.62], "ionisation_energy_hse06_eV": [6.33, 6.6], "electron_affinity_hse06_eV": [3.49, 3.76], "empty_surface_states_below_conduction_bottom_eV": 0.42, "mean_tensile_surface_stress_averaged_over_directions_N_per_m": 0.8, "outer_atoms_move_out_from_slab_middle_A": [{"N": 0.02}, {"O": 0.16}], "moment_within_spheres_of_topmost_atoms_μB": [{"Cu": 0.54}, {"Cu": 0.52}], "their_moment_within_spheres_in_the_crystal_μB": [{"Cu": 0.56}, {"Cu": 0.56}]}, "ground_state": {"method": "r²SCAN", "program": "dft", "energy_above_hull_meV_per_atom": 141, "magnetic_order": "antiferromagnetic"}, "notes_on_the_results": {"notes": ["The remaining notes are on the crystal's structure and ground state.", "The spins lie 7.3 Å or more apart and hardly couple, so they would be paramagnetic at all but the lowest temperatures.", "Without a U, the gap in r²SCAN of a compound with moments on an open d shell can be several times too narrow."]}, "run_times": {"this_property": ["The learned potential PET-OMat, first guess at the structure, which DFT may not use (44 atoms): 9 s on 4 vCPUs (AMD EPYC).", "The learned potential PET-OMat, screening and relaxations of candidate slabs, 4 runs: from 4.0 min (at most 96 atoms, 1 face) to 14 min (at most 200 atoms, 5 faces) on 16 vCPUs, summing to 30 min.", "r²SCAN single point, 18 runs (spin-polarised): from 28 s (44 atoms, 63 k-points) to 3.5 min (132 atoms, 9 k-points, cell with vacuum) on 16 vCPUs (Intel Xeon), summing to 29 min.", "r²SCAN relaxation in a fixed cell, 8 runs (9 k-points, spin-polarised, cell with vacuum): from 66 s (44 atoms, 6 steps) to 5.7 min (132 atoms, 6 steps) on 16 vCPUs (Intel Xeon), summing to 26 min.", "r²SCAN single point with band energies, 6 runs (spin-polarised): from 18 s (44 atoms, 16 k-points, bands at 1 k-point) to 5.8 min (132 atoms, 9 k-points, bands at 12 k-points, cell with vacuum) on 16 vCPUs, summing to 17 min.", "HSE06 single point with band energies (44 atoms, 16 k-points, bands at 3 k-points, spin-polarised): 61 s on 32 vCPUs (Intel Xeon).", "HSE06 single point, 4 runs (spin-polarised, cell with vacuum): from 6.3 min (44 atoms, 9 k-points) to 10 min (88 atoms, 4 k-points) on 16 vCPUs (Intel Xeon), summing to 32 min.", "Together these used 36 vCPU-hours.", "These runs were for 4 cuts of its faces together."]}}